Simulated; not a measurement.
{"material": "amorphous As₂₇Si₂₃Se₅₀", "nominal_atomic_percent": {"As": 27.0, "Se": 50.0, "Si": 23.0}, "how_its_cells_were_made": "A learned potential (a NEP) cooled 6 melts of about 99 atoms (starting temperature 1200 K) at 0.7 K/ps, under 0.3 GPa, and another, PET-MAD, annealed them. VASP, in r²SCAN+rVV10 without spin, then relaxed each glass's atoms and volume at 0 K. The melts were cooled under a load, which was chosen to bring six trial glasses near their measured densities. So fast a quench leaves more disorder than a real glass has, and the composition may really crystallise or unmix.", "cell": "Number 2 of 6. One cell's values scatter about the glass's.", "atoms_in_the_cell": {"As": 26, "Se": 49, "Si": 23}, "structure": {"method": "A learned potential's quench, last relaxed in r²SCAN+rVV10 by our DFT code.", "cubic_cell_side_angstrom": 14.2, "positions_angstrom": {"As": [[7.17, 11.58, 7.33], [12.71, 11.66, 4.39], [7.93, 10.59, 11.07], [5.97, 6.78, 7.28], [7.65, 7.77, 12.18], [11.64, 0.04, 6.78], [13.11, 0.87, 13.36], [10.56, 12.83, 4.99], [13.17, 0.41, 3.08], [5.42, 2.97, 11.72], [12.18, 3.66, 7.2], [7.75, 0.82, 8.21], [4.86, 0.86, 10.49], [2.7, 3.07, 9.34], [10.9, 7.3, 0.62], [9.63, 11.32, 7.55], [2.89, 5.23, 8.14], [7.38, 5.8, 13.83], [1.09, 2.0, 13.85], [7.23, 13.77, 6.29], [9.86, 10.58, 12.52], [9.75, 9.93, 9.54], [11.59, 11.05, 10.78], [9.89, 13.58, 8.46], [3.84, 0.02, 7.21], [4.72, 2.06, 8.35]], "Se": [[1.14, 8.02, 6.23], [9.45, 14.13, 13.88], [13.9, 11.57, 6.49], [1.55, 4.77, 2.63], [7.95, 4.5, 5.82], [1.91, 10.01, 9.17], [0.74, 3.7, 12.16], [8.34, 11.53, 1.7], [8.11, 7.19, 8.39], [4.83, 7.81, 4.01], [12.65, 2.69, 2.39], [0.09, 13.79, 11.69], [8.17, 7.41, 3.12], [11.32, 7.17, 11.34], [7.88, 2.52, 0.43], [4.91, 2.77, 4.72], [3.01, 0.2, 3.4], [4.0, 10.37, 1.15], [12.2, 11.53, 0.81], [11.22, 13.4, 10.43], [6.72, 9.1, 13.98], [10.78, 2.09, 5.98], [6.96, 0.42, 2.94], [0.49, 7.1, 13.93], [13.22, 2.28, 8.88], [12.7, 8.53, 8.4], [3.72, 8.2, 11.9], [5.03, 5.65, 9.18], [7.19, 10.33, 5.25], [4.11, 6.55, 0.91], [0.43, 10.11, 12.66], [4.78, 8.84, 7.68], [3.43, 10.93, 4.76], [10.84, 6.4, 5.68], [9.77, 4.36, 2.56], [10.78, 0.07, 3.09], [10.72, 3.68, 12.82], [1.36, 12.75, 0.88], [5.77, 13.69, 13.75], [1.21, 2.54, 5.74], [1.66, 13.99, 8.24], [1.23, 6.22, 9.64], [12.0, 9.34, 4.62], [4.32, 2.65, 0.99], [6.89, 13.81, 10.15], [10.52, 4.47, 8.79], [3.29, 11.97, 11.85], [7.67, 3.28, 10.93], [1.3, 8.49, 2.8]], "Si": [[8.97, 6.17, 1.35], [13.8, 5.05, 13.64], [3.38, 9.34, 3.13], [0.78, 8.12, 8.48], [10.03, 12.01, 0.23], [0.16, 3.61, 1.21], [9.16, 5.7, 4.27], [1.26, 12.23, 12.86], [9.92, 8.2, 12.86], [5.91, 1.82, 13.76], [4.87, 1.45, 2.85], [3.18, 1.38, 5.35], [11.61, 5.75, 13.14], [8.46, 3.96, 12.93], [9.34, 5.64, 7.25], [2.34, 9.94, 11.42], [1.11, 1.96, 7.96], [1.9, 6.72, 1.47], [4.52, 8.56, 14.04], [7.58, 13.58, 0.96], [13.45, 9.33, 6.37], [5.09, 9.51, 5.51], [13.4, 13.52, 0.93]]}}, "density": {"method": "The volume that VASP's r²SCAN+rVV10 gave after the learned potential's quench.", "known_error": "It was about 4% under the measured density in 32 chalcogenide glasses and films.", "g_per_cm3": 3.75}, "thermal_conductivity": {"method": "Calculated by the harmonic theory of Allen and Feldman, in r²SCAN+rVV10 without spin, by our plane-wave PAW DFT code. That relaxed the cell's atoms again at its volume, to 0.003 eV/Å, and found its force constants by perturbation theory, at 300 eV and Γ. They were interpolated to 4×4×4 wavevectors, with the long-ranged forces of the Born charges. A mode's diffusivity sums its couplings to the others by the heat flux, and we gave that sum's delta function a Gaussian's standard deviation of 0.5 meV, which is four spacings of the lower half of the modes. The modes have Bose–Einstein statistics, and the structure is frozen at every temperature. Anharmonicity, the long free paths of sound waves, any electrons' heat and a film's interfaces are left out.", "known_error": "It usually reads low, and it failed its check on changes. For about 35 chalcogenide glasses and films at room temperature, it gave a median of about 0.75 of the measured value, and 0.6 to 1.15 for eight in ten. Most bulk selenides read about 0.7, as did Ge₂Sb₂Te₅, the best-measured film, while one laboratory's films and two Te-rich glasses mostly read high. It followed the changes among bulk Ge–Ga–Se glasses, but among like tellurides it did worse than assuming none. Other temperatures are unchecked, and many such glasses soften or crystallise below 600 K.", "cautions": ["Some of these results are doubtful; see the notes after them."], "at_300_k_w_per_m_k": 0.171, "along_x_y_and_z_at_300_k_w_per_m_k": [0.179, 0.168, 0.167], "by_temperature_w_per_m_k": {"100 K": 0.147, "150 K": 0.159, "200 K": 0.165, "250 K": 0.169, "300 K": 0.171, "400 K": 0.174, "500 K": 0.175, "600 K": 0.176}, "notes_on_the_results": {"cautions": ["In this cell, some interpolated modes away from Γ are imaginary, and are left out."]}}, "dielectric_response": {"method": "Perturbation theory in r²SCAN+rVV10 by our DFT code, on one shifted k-point, with the ions' part from the harmonic modes at Γ. One soft mode can dominate that part in a cell.", "known_error": "These weren't checked against measurements, and defect levels in a quenched cell's gap can inflate them. In 99 chalcogenide cells the electronic constant was a median 6% above that of a method in VASP, and the static one 9%.", "electronic_dielectric_constant": 6.59, "static_dielectric_constant": 10.5, "mean_born_charges_e": {"As": 0.36, "Se": -1.22, "Si": 2.2}}, "run_times": ["r²SCAN+rVV10 relaxation, perturbation theory with a field and Allen–Feldman sums in our DFT code (98 atoms): 1,021 s on 16 vCPUs (AMD EPYC)."]}